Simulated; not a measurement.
{"formula": "YbS", "space_group": "Fm-3m", "property": "relaxed structure and ground state", "method": {"name": "r²SCAN", "program": "VASP 6.6.1", "in_general": "The crystal is relaxed with density functional theory in VASP, a plane-wave PAW code, using r²SCAN, a meta-GGA functional, with spin. DFT starts from a learned potential's guess (PET-MAD or PET-OMat) where that lies near the starting structure, and from the starting structure too where the guess goes far. A few collinear magnetic orders are tried wherever a moment survives, and the relaxation keeps the starting symmetry unless such an order lowers it. All this is at 0 K, for perfectly ordered crystals, without zero-point energy, spin–orbit coupling, a Hubbard U or long-range dispersion forces. VASP gives the energies, forces and stresses, and our own optimiser moves the atoms and the cell, with the stress corrected for the finite cutoff.", "caveats": ["r²SCAN binds trivalent Yb too weakly, by about 0.6 eV for each Yb atom beyond its usual error, and divalent YbCl₂ by 0.4, in our tests against measurement."]}, "notes": ["r²SCAN binds trivalent Yb too weakly, by about 0.6 eV for each Yb atom beyond its usual error, and divalent YbCl₂ by 0.4, in our tests against measurement."], "caution": "Some of these results are doubtful; see the notes after them.", "structure": {"cell": {"a": 5.55}, "sites": [["Yb", "4a", 0, 0, 0], ["S", "4b", 0.5, 0.5, 0.5]], "relaxed_in": "r²SCAN", "starting_structure": "a measured one from the Crystallography Open Database", "before_relaxation": {"space_group": "Fm-3m", "cell": {"a": 5.677}, "sites": [["Yb", "4a", 0, 0, 0], ["S", "4b", 0.5, 0.5, 0.5]]}}, "values": {"volume_Å3_per_atom": 21.36, "density_g_per_cm3": 7.97, "formation_energy_eV_per_atom": -2.462, "cohesive_energy_eV_per_atom": 4.96, "band_gap_eV": 0.0, "magnetic_order": "none"}, "measured": ["Measured at an unlisted temperature: a = 5.677 Å (Valence Instab. Relat. Narrow-Band Phenom., Proc. Int. Conf., page 61, 1977; COD 1538573). The relaxed volume is 6.6% smaller."], "notes_on_the_results": {"notes": ["Relaxed YbS: space group Fm-3m, 2 atoms in the primitive cell, 21.36 Å³ per atom, 7.97 g/cm³", "Neighbours: Yb has 6 S at 2.77 Å [YbS₆ octahedron]. S has 6 Yb at 2.77 Å. The shortest Yb–Yb distance is 3.92 Å.", "Formation energy: −2.462 eV per atom, from fcc Yb (space group Fm-3m) and orthorhombic S₈ (space group Fddd).", "Magnetism: no moments. No lower state came from starting with parallel spins. The first, coarse run had moments, which died in the relaxation.", "Band gap (r²SCAN): none, as the valence and conduction bands overlap, by at least 0.14 eV. The density of states at the Fermi level, averaged over about 0.1 eV, is 0.54 per eV per atom. But r²SCAN puts ytterbium's filled 4f states too high, which often closes a gap. The electrons here nearly fill whole bands, so the real crystal may well be a semiconductor."], "on_the_method": {"caveats": ["The density of states at the Fermi level, averaged over about 0.1 eV, is 0.54 per eV per atom. But r²SCAN puts ytterbium's filled 4f states too high, which often closes a gap."]}}, "run_times": {"this_calculation": ["VASP, r²SCAN single point, 3 runs (2 atoms, light settings): from 32 s (1,024 k-points) to 50 s (1,024 k-points, spin-polarised) on 4 vCPUs (AMD EPYC), summing to 2.1 min.", "The learned potential PET-OMat, finite-difference Hessian to precondition DFT's relaxation, 3 runs (2 atoms): 7 to 8 s each on 4 vCPUs (AMD EPYC), summing to 23 s.", "VASP, r²SCAN relaxation, 3 runs (2 atoms): from 3.5 min (14×14×14 k-mesh, 3 steps) to 12 min (1,024 k-points, spin-polarised, 5 steps) on 4 vCPUs (AMD EPYC), summing to 23 min.", "VASP, r²SCAN single point with band energies (2 atoms, 1,024 k-points, bands at 108 k-points): 52 s on 4 vCPUs (Intel Xeon).", "Together these used 1.8 vCPU-hours."]}}